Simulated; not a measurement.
{"formula": "HgPaSnI6", "space_group": "P-31c", "property": "Mössbauer parameters", "of": {"nucleus": "119Sn"}, "method": {"name": "r²SCAN+rVV10", "program": "dft", "known_error": "In our tests its isomer shifts missed 27 measured ones by 0.12 mm/s on average, and its splittings were typically a quarter off, and too large for tin(II)."}, "notes": ["The parameters are for atoms at rest. Velocities are for the γ ray of 23.87 keV. The splitting has the sign of eQVzz, for the excited level's tabulated quadrupole moment Q of −132 mb (Stone, IAEA, INDC(NDS)-0833, 2021).", "The hyperfine field rests on the calculated magnetic order, leaves out its orbital and dipolar parts, and isn't given as a value. At Sb in Pd₂MnSb it was 15% too large (Phys. Rev. C 13, OSTI 7362589).", "The isomer shift is against CaSnO₃ or SnO₂, from the density at the nucleus by a straight line that is fitted to the measured shifts of 27 sites. How well it ranks similar crystals hasn't been tested.", "Spin–orbit coupling is left out, which can move the gradients at and beside Hg, Pa, Sn and I. In our tests it moved some heavy elements' by next to nothing, and Bi's in Bi₂Se₃ by over half.", "The gradients are those of the magnetic state, whose order, uneven filling of the orbitals or slight distortion can give a site a gradient or an asymmetry that the structure's symmetry forbids.", "The remaining notes are on the crystal's structure and ground state.", "Few compounds of Pa have been made, so a missing competing phase is likelier than usual.", "A partly filled 5f shell has several states in r²SCAN, and a calculation can end in one that is up to 0.1 eV per atom above the lowest, with another gap and another ranking of the magnetic orders.", "r²SCAN puts the filled 5f levels of protactinium too high and the empty ones too low, so the real gap may be much wider than r²SCAN's, as it was by 1.5 to 2 eV in our tests of three dioxides.", "With spin–orbit coupling a gap in r²SCAN+rVV10 is usually too narrow, so it needn't be nearer the real one than the gap without.", "r²SCAN+rVV10 can choose the wrong magnetic order, or give one to a crystal that really has none."], "caution": "The crystal's structure or ground state is in some doubt; see the notes after the results.", "structure": {"cell": {"a": 7.975, "c": 15.198}, "sites": [["Hg", "2b", 0, 0, 0], ["Pa", "2c", "1/3", "2/3", 0.25], ["Sn", "2d", "2/3", "1/3", 0.25], ["I", "12i", 0.0108, 0.373, 0.1326]], "relaxed_in": "r²SCAN+rVV10", "starting_structure": "a calculated one from the Alexandria database"}, "values": {"sites": {"Sn": {"isomer_shift_mm_per_s": 3.97, "quadrupole_splitting_mm_per_s": 0.11, "Vzz_1e21_V_per_m2": -1.31, "asymmetry": 0, "Vzz_axis": "along c", "contact_hyperfine_field_T": null}}}, "ground_state": {"method": "r²SCAN+rVV10", "program": "dft", "energy_above_hull_meV_per_atom": 58, "magnetic_order": "antiferromagnetic", "kind_of_order_is_decided_in_this_method": false}, "notes_on_the_results": {"notes": ["At Sn the calculation gives a contact hyperfine field of size 7.3 T.", "By Löwdin's projections, Sn's valence shell holds 1.96 s and 1.67 p electrons, of which the p orbital along the axis of Vzz holds 0.56 electrons, and the two across it 0.55 each on average. These counts move charge from anions to cations, so they compare only between sites with like neighbours, and to about 0.03 electron. In our tests an imbalance of under 0.2 electron followed the gradient poorly. In a few test crystals an s electron was worth about +3.6 mm/s of shift, and a p electron −0.4.", "The remaining notes are on the crystal's structure and ground state.", "The crystal's relaxation moved far from the starting structure.", "The crystal's strongest bonds, judged by their lengths, formed layers before its relaxation, and now form a three-dimensional network.", "The ground state's moments on protactinium are the spins alone, without the orbital moments that spin–orbit coupling brings. The real moments on protactinium, and their order, may be quite different, or they may vanish.", "The magnetic order is undecided, since the lowest states are too close to rank with confidence. The spins lie 8.0 Å or more apart and hardly couple, so they would be paramagnetic at all but the lowest temperatures.", "The ground state's band edges weren't searched for again with spin–orbit coupling, so its gap with that may be too wide."]}, "run_times": {"this_property": ["r²SCAN+rVV10 single point with electric field gradients (18 atoms, 75 k-points, spin-polarised): 5.1 min on 16 vCPUs (Intel Xeon).", "r²SCAN+rVV10 single point (18 atoms, 75 k-points, spin-polarised): 80 s on 16 vCPUs (AMD EPYC).", "Together these used 1.7 vCPU-hours."]}}